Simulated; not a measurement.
{"formula": "Li3Gd(BO3)2", "space_group": "P2_1/c", "property": "band gap", "method": {"name": "HSE06, without phonons or spin–orbit coupling", "program": "dft"}, "notes": ["HSE06 with spin–orbit coupling isn't set up here for magnets.", "Coordinates of k are in the reciprocal axes of the conventional cell.", "The remaining notes are on the crystal's structure and ground state.", "r²SCAN can choose the wrong magnetic order, or give one to a crystal that really has none."], "caution": "The crystal's structure or ground state is in some doubt; see the notes after the results.", "values": {"band_gap_eV": 6.82, "gap_type": "indirect", "valence_top_at": "zone-boundary point k = (0.5, 0, 0)", "conduction_bottom_at": "Γ", "least_direct_gap_eV": 6.92, "least_direct_gap_at": "Γ", "band_gap_with_spin_orbit_eV": null}, "structure": {"cell": {"a": 8.732, "b": 6.393, "c": 10.071, "beta": 117.01}, "sites": [["Li", "4e", 0.1054, 0.2437, 0.478], ["Li", "4e", 0.2041, 0.5613, 0.1662], ["Li", "4e", 0.3366, 0.7209, 0.5419], ["Gd", "4e", 0.3175, 0.0265, 0.2995], ["B", "4e", 0.0409, 0.6632, 0.8235], ["B", "4e", 0.4482, 0.1702, 0.1066], ["O", "4e", 0.0888, 0.7108, 0.7132], ["O", "4e", 0.1176, 0.2097, 0.6871], ["O", "4e", 0.1643, 0.5598, 0.9484], ["O", "4e", 0.2968, 0.0636, 0.0595], ["O", "4e", 0.4401, 0.6788, 0.2424], ["O", "4e", 0.4905, 0.2163, 0.5125]], "relaxed_in": "r²SCAN", "starting_structure": "a measured one from the Crystallography Open Database"}, "ground_state": {"method": "r²SCAN", "program": "dft", "energy_above_hull_meV_per_atom": 0, "band_gap_eV": 4.86, "magnetic_order": "antiferromagnetic", "kind_of_order_is_decided_in_this_method": false}, "notes_on_the_results": {"notes": ["The remaining notes are on the crystal's structure and ground state.", "The magnetic order is undecided, since the lowest states are too close to rank with confidence."], "on_the_method": {"known_error": "In our tests on 19 crystals other than halides to which it gave over 6 eV, HSE06 missed the measured gap, mostly an edge of absorption, by 0.65 eV on average, and was usually too narrow."}}, "run_times": {"this_property": ["HSE06 single point with band energies (48 atoms, 18 k-points, bands at 6 k-points, spin-polarised): 3.2 min on 16 vCPUs (AMD EPYC)."]}}